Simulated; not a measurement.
{"formula": "YCuMo2O8", "space_group": "P1", "property": "orbital make-up of the electronic states", "method": {"name": "r²SCAN, with Löwdin's projections of the states", "program": "our DFT code", "known_error": "In our tests on 61 crystals, our DFT code and VASP agreed within 0.05 eV on a centre and 1 point on a share nine times in ten, but another choice of orbitals often changes a share by 10 to 60% of itself, and typically moves a centre by 0.1 eV, or by 0.3 for an early metal's d and 0.7 for a metal's p."}, "notes": ["Our DFT code projects the states on free atoms' orbitals, made orthogonal by Löwdin's method, and our own script averages over energy, so counts and shares are approximate.", "A shell's centre is the mean energy of the middle 80% of its filled states, over all its element's atoms, and its marks are the means around their 10% and 90% points. Its count includes its share of the bonds, so a formally empty shell has one too.", "What a shell has below the lowest energy that is counted, as in the 2s bands of N, O and F, is left out, so its count can be short.", "Energies are from the valence-band top, and states are counted down to −12 eV. A shell may have gaps between its marks, so its centre is a mean and needn't be a level. Weight in a distant band can pull a mark far out, and the centre too.", "The shares of the highest filled and the lowest empty state are means over any states that are degenerate with them. Those within 0.3 eV can differ, since a flatter band nearby can outweigh that state.", "The rest of the states lies in shells that aren't named, such as most elements' outer s, or in no orbital, as between the atoms. Most metals' empty p shells aren't projected on, so their neighbours' counts and shares take in part of that weight.", "The d shell of Y is wide enough to take in part of the neighbours' states, so its weight in the filled states can be too high.", "The remaining notes are on the crystal's structure and ground state.", "r²SCAN binds monovalent Cu in oxides too weakly against divalent Cu and the metal, by about 0.1 eV for each Cu atom in our test against measurement. So it makes Cu₂O unstable against CuO and Cu, though the real one is stable.", "r²SCAN puts Cu's and Ag's filled d levels too high, so such a compound's gap is typically 0.8 to 1.5 eV too narrow, and can close."], "structure": {"cell": {"a": 4.969, "b": 6.018, "c": 6.021, "alpha": 110.29, "beta": 92.6, "gamma": 112.93}, "sites": [["Y", "1a", 0, 0, 0], ["Cu", "1a", 0.4679, 0.9774, 0.4688], ["Mo", "1a", 0.238, 0.4697, 0.6744], ["Mo", "1a", 0.763, 0.5289, 0.328], ["O", "1a", -0.0016, 0.2527, 0.7883], ["O", "1a", 0.0394, 0.6957, 0.6719], ["O", "1a", 0.4473, 0.29, 0.5214], ["O", "1a", 0.4948, 0.2705, 0.0695], ["O", "1a", 0.5108, 0.7287, 0.9318], ["O", "1a", 0.5558, 0.7111, 0.4777], ["O", "1a", 0.9619, 0.3027, 0.3321], ["O", "1a", 1.0157, 0.7519, 0.2206]], "relaxed_in": "r²SCAN", "starting_structure": "a calculated one from the Alexandria database"}, "values": {"filled_shells": {"Y 4d": {"electrons_per_atom": 1.0, "centre_eV": -5.13, "lower_mark_eV": -7.1, "upper_mark_eV": -3.2}, "Cu 3d": {"electrons_per_atom": 9.6, "centre_eV": -0.98, "lower_mark_eV": -3.2, "upper_mark_eV": -0.4}, "Mo 4d": {"electrons_per_atom": 3.4, "centre_eV": -6.15, "lower_mark_eV": -7.4, "upper_mark_eV": -3.4}, "O 2p": {"electrons_per_atom": 4.8, "centre_eV": -4.56, "lower_mark_eV": -7.0, "upper_mark_eV": -2.8}}, "shares_within_0.3_eV_of_the_valence_band_top_percent": {"Cu 3d": 66, "O 2p": 16, "Mo 4d": 8, "the rest": 9}, "shares_within_0.3_eV_of_the_conduction_band_bottom_percent": {"Mo 4d": 63, "O 2p": 23, "Y 4d": 6, "Cu 3d": 1, "the rest": 6}, "shares_of_the_highest_filled_state_percent": {"Cu 3d": 62, "O 2p": 22, "Mo 4d": 6, "the rest": 10}, "shares_of_the_lowest_empty_state_percent": {"Mo 4d": 66, "O 2p": 21, "Y 4d": 9, "the rest": 4}}, "ground_state": {"method": "r²SCAN", "program": "our DFT code", "energy_above_hull_meV_per_atom": 29, "magnetic_order": "none"}, "notes_on_the_results": {"notes": ["The remaining notes are on the crystal's structure and ground state.", "Another structure of this formula, in space group Pbca, lies 26 meV per atom below the crystal."]}, "run_times": {"this_property": ["Our DFT code, r²SCAN single point with density of states (12 atoms, 252 k-points, 1,430-point k-mesh for the density of states): 67 s on 16 vCPUs (AMD EPYC)."]}}